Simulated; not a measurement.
{"formula": "CaLaAgS3", "space_group": "Cmcm", "property": "electric field gradients and quadrupole couplings", "method": {"name": "r²SCAN", "program": "dft", "known_error": "In our tests on 74 crystals, 83 quadrupole couplings of various elements lay typically 10% from the measured ones, and within 25% four times in five, though small ones can be far off."}, "notes": ["The gradients are for atoms at rest. Vzz is the tensor's principal value of largest size. A coupling is the size of eQVzz/h, for the isotope's tabulated quadrupole moment Q (Stone, IAEA, INDC(NDS)-0833, 2021). A site's number counts its element's sites in the structure's order.", "The remaining notes are on the crystal's structure and ground state.", "r²SCAN puts Cu's and Ag's filled d levels too high, so such a compound's gap is typically 0.6 to 1.1 eV too narrow, and can close."], "structure": {"cell": {"a": 4.048, "b": 12.993, "c": 10.908}, "sites": [["Ag", "4c", 0, 0.4826, 0.25], ["Ca", "4c", 0, 0.758, 0.25], ["La", "4a", 0, 0, 0], ["S", "4c", 0, 0.1014, 0.25], ["S", "8f", 0, 0.3555, 0.0776]], "relaxed_in": "r²SCAN", "starting_structure": "a calculated one from the Alexandria database"}, "values": {"sites": {"Ag": {"Vzz_1e21_V_per_m2": 3.41, "asymmetry": 0.14}, "Ca": {"Vzz_1e21_V_per_m2": -1.91, "asymmetry": 0.52, "isotope": "43Ca", "quadrupole_coupling_size_MHz": 1.89, "highest_NQR_line_MHz": 0.393}, "La": {"Vzz_1e21_V_per_m2": 6.77, "asymmetry": 0.17, "Vzz_axis": "towards a neighbouring S", "isotope": "139La", "quadrupole_coupling_size_MHz": 33.7, "highest_NQR_line_MHz": 7.21}, "S1": {"Vzz_1e21_V_per_m2": -4.66, "asymmetry": 0.76, "isotope": "33S", "quadrupole_coupling_size_MHz": 7.83, "highest_NQR_line_MHz": 4.27}, "S2": {"Vzz_1e21_V_per_m2": 5.47, "asymmetry": 0.0, "isotope": "33S", "quadrupole_coupling_size_MHz": 9.19, "highest_NQR_line_MHz": 4.59}}}, "ground_state": {"method": "r²SCAN", "program": "dft", "energy_above_hull_meV_per_atom": 113, "magnetic_order": "none"}, "run_times": {"this_property": ["r²SCAN single point with electric field gradients (12 atoms, 162 k-points): 20 s on 4 vCPUs (Intel Xeon)."]}}